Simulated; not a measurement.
{"material": "amorphous SiO₂/largely crystalline HfO₂ with an oxide layer of 50% B and 50% Ca, at 10.9×10¹⁴ cations/cm²", "family": "thinner and thicker dipole layers between amorphous silica and largely crystalline hafnia", "design": {"dopant": "B", "codopant": "Ca", "share": 50, "cations": 12}, "added_cations_1e14_per_cm2": {"B": 5.44, "Ca": 5.44}, "method": "Learned potentials made this structure. NEP89 quenched the two films, and PET-MAD relaxed them, and then, with every mass set to 25 u, melted the middle of the stack at 5000 K, held it at 3200 K for 4.5 ps, cooled it to 1400 K in 9 ps and then to 100 K, and relaxed it. r²SCAN at 500 eV (PAW, Γ point, dipole correction) then relaxed it for up to 12 steps, towards 0.12 eV/Å. Atoms tagged 0 stayed where the potentials put them, and those tagged 2 moved as one body. The undoped stacks' and crystalline oxides' values were calculated beforehand in the DFT code, with the same PAW files. A threshold shift is the vacuum step of a blank, which is the same stack with a layer of HfO₂, less this stack's. The blank's layer has as many cations as this one. What HSE06 adds to the blank is taken from a blank with eight. No cell was tested for whether bonds still join the silica to the hafnia.", "check_against_measurements": "At this dose the method failed its check. With La, Al and Y, mean shifts from the blank were 0.37 V off, where predicting no shift gives 0.29, though the three came out in the measured order. From the stack with no layer, which wasn't the check's zero, they were 0.20 V off. The measured values were interpolated or scaled from other doses, and the other elements and quantities are unchecked at this one. No measured shift was compared for B. No measured shift was compared for Ca.", "limits": "There is no silicon channel, gate metal or fixed charge, and the layer was put at the interface by hand. The potentials have no explicit long-range electrostatics. PET-MAD's energies favour large dipoles more than r²SCAN's do, so it probably exaggerates differences between layers. The slab's free faces can set its gap. The melt's height is fixed by an assumed volume for each oxide, which the added thickness mostly repeats.", "note": "This is one small glass. Its step scatters from glass to glass by 0.6 to 1.2 V, depending on the layer, so only the mean of many is a prediction. A state's shares are as the DFT code divides it among the atoms, and another division would give other shares.", "zero_of_the_shifts": "The blank only adds HfO₂ to HfO₂, which should shift nothing, yet its vacuum step lies 0.41 ± 0.05 V from that of the stack with no layer, for an unknown cause. So the zero of these shifts is unsure by about that much, and those from the blank were mostly more negative than the measured ones.", "threshold_shift_of_all_cells_V": {"mean": -0.853, "standard_error": 0.074, "cells": 128, "mean_from_the_stack_with_no_layer": -0.443}, "r2SCAN": {"vacuum_step_hafnia_less_silica_eV": -0.717, "slab_gap_eV": 4.18, "highest_filled_state_shares": {"Si": 0.0, "O": 0.95, "Hf": 0.04, "Ca": 0.01, "B": 0.0}, "lowest_empty_state_shares": {"Si": 0.0, "O": 0.38, "Hf": 0.61, "Ca": 0.0, "B": 0.0}, "threshold_shift_V": -0.946, "largest_force_left_eV_per_angstrom": 0.145, "dopants": {"B": {"effective_coordination_number": 2.89, "oxygen_bond_angstrom": 1.367, "share_of_its_oxygens_on_Si": 0.33, "share_of_its_oxygens_on_Hf": 0.4}, "Ca": {"effective_coordination_number": 4.78, "oxygen_bond_angstrom": 2.358, "share_of_its_oxygens_on_Si": 0.33, "share_of_its_oxygens_on_Hf": 0.59}}, "Si_O_Si_bridges": 43, "oxygens_on_one_Si": 10, "O_O_bonds": 0}, "structure_from_the_learned_potentials": {"cell_angstrom": [10.5, 10.5, 30.0], "elements": "Si O O Si O O O O O O O O O O Si O O O O Si O Si O Si O O O Si O O Si O Si Si O O O O O Si O O Si Si Si Si Si O O O O O O Si Si O O O Si Si Si Si O O O O O O Si Si O O O O O Hf O O Hf Hf O O O Hf Hf O Hf O Hf O O Hf O O O O O O O O O O Hf Hf O Hf O Hf Hf Hf O O Hf O O O O O O O O Hf O O O O O O Hf O O Hf O Hf Hf O Hf O Hf Hf Hf O O O O Ca O Ca O Ca O O O O B O O O B B O Ca Ca O B Ca B B O O O", "tags": "011000001100101101111111010100100110011011101011111001101100001100000110122221121212221222111222221221211121111121112211121121211222111122212122111111111111111111111111111", "positions_angstrom": [[5.218, 5.362, 8.204], [3.006, 8.618, 11.49], [9.562, 6.697, 10.216], [4.324, 3.213, 6.315], [1.137, 1.319, 6.131], [6.629, 0.207, 6.334], [0.399, 10.289, 8.285], [4.559, 6.758, 7.645], [3.102, 3.887, 10.206], [7.254, 6.748, 11.527], [2.836, 3.386, 5.674], [2.194, 7.564, 6.861], [0.763, 8.542, 10.349], [7.838, 1.337, 8.451], [1.7, 3.501, 9.521], [7.764, 5.799, 15.149], [4.456, 1.588, 6.444], [8.848, 9.427, 9.503], [9.756, 7.061, 16.358], [0.21, 1.474, 11.481], [5.318, 5.18, 9.803], [4.045, 9.058, 10.338], [4.28, 0.133, 10.783], [5.729, 3.432, 13.418], [0.028, 6.51, 5.713], [1.269, 0.224, 11.627], [10.154, 7.907, 7.866], [1.5, 9.152, 11.633], [5.563, 3.87, 5.439], [4.366, 4.037, 7.738], [5.453, 0.882, 9.937], [4.326, 9.26, 6.493], [7.028, 4.199, 6.141], [9.783, 5.305, 9.342], [9.192, 5.643, 12.81], [3.38, 8.829, 8.857], [7.637, 2.713, 6.349], [5.408, 8.258, 10.641], [6.86, 0.389, 10.563], [1.472, 2.885, 6.41], [4.909, 3.997, 12.126], [4.987, 6.899, 12.949], [6.018, 7.647, 12.045], [0.607, 7.782, 6.543], [4.669, 3.861, 10.536], [0.201, 0.11, 6.664], [8.597, 5.926, 11.321], [7.24, 4.009, 13.376], [10.281, 1.916, 12.928], [5.91, 1.859, 13.482], [6.555, 8.99, 12.973], [1.792, 2.91, 8.001], [9.182, 0.542, 6.353], [8.495, 4.812, 14.047], [8.269, 0.421, 9.757], [9.522, 5.233, 7.762], [8.672, 4.559, 10.348], [1.012, 2.488, 10.531], [10.381, 8.952, 9.098], [7.81, 1.194, 6.849], [5.103, 0.162, 6.886], [3.623, 8.076, 7.432], [0.82, 4.856, 9.514], [9.353, 1.14, 10.671], [5.194, 0.178, 8.493], [0.514, 9.245, 5.829], [6.644, 5.122, 7.436], [0.252, 3.848, 5.937], [9.777, 5.136, 6.175], [8.206, 7.245, 15.69], [5.322, 2.478, 9.996], [8.309, 4.967, 5.453], [1.345, 6.051, 15.735], [5.312, 8.525, 22.736], [5.313, 5.806, 22.552], [1.815, 7.06, 24.133], [1.814, 5.807, 22.552], [4.783, 9.392, 16.005], [8.782, 3.487, 19.843], [5.31, 1.805, 24.125], [5.431, 6.057, 19.264], [3.56, 0.512, 24.49], [3.048, 6.961, 20.166], [7.061, 9.643, 23.022], [0.062, 4.398, 23.039], [1.809, 3.28, 22.743], [3.131, 2.652, 17.896], [7.058, 2.952, 24.559], [8.809, 1.805, 24.127], [8.812, 3.283, 22.746], [6.696, 2.444, 20.07], [5.53, 0.788, 19.834], [8.855, 8.272, 19.564], [7.061, 8.207, 24.555], [1.805, 0.557, 22.538], [8.816, 5.811, 22.558], [8.808, 0.558, 22.538], [1.814, 8.527, 22.735], [1.96, 3.635, 19.174], [0.06, 2.952, 24.561], [5.31, 0.554, 22.537], [3.753, 1.662, 19.668], [3.562, 4.395, 23.032], [1.785, 8.549, 20.345], [0.001, 4.224, 20.901], [5.386, 4.183, 20.048], [3.563, 8.209, 24.554], [1.797, 5.267, 20.245], [5.044, 7.753, 20.315], [9.898, 1.391, 17.619], [8.95, 5.62, 19.057], [3.597, 4.43, 20.962], [5.313, 7.059, 24.134], [9.853, 1.21, 15.726], [3.983, 7.114, 15.856], [3.612, 9.404, 20.848], [7.058, 0.51, 24.494], [3.565, 5.764, 24.506], [3.048, 8.899, 14.491], [7.004, 10.158, 20.878], [9.684, 1.612, 19.957], [3.563, 9.643, 23.018], [7.311, 4.719, 20.867], [2.674, 3.698, 14.068], [7.063, 5.764, 24.512], [3.458, 2.237, 15.811], [8.813, 8.53, 22.744], [0.202, 9.76, 20.947], [8.839, 10.255, 20.186], [5.312, 3.279, 22.74], [0.07, 5.764, 24.515], [1.808, 1.805, 24.126], [9.038, 3.132, 17.955], [8.431, 6.598, 20.734], [6.488, 9.721, 17.203], [0.394, 6.918, 20.439], [0.064, 9.645, 23.02], [0.057, 0.51, 24.495], [8.815, 7.062, 24.14], [10.188, 7.235, 18.487], [7.062, 4.397, 23.037], [1.38, 1.483, 17.916], [3.56, 2.953, 24.555], [0.067, 8.208, 24.554], [5.565, 9.037, 18.878], [5.179, 5.601, 17.044], [9.443, 3.8, 14.761], [8.352, 1.719, 14.18], [8.327, 8.212, 14.392], [1.495, 1.801, 20.506], [4.903, 3.977, 14.766], [5.82, 0.91, 17.886], [6.815, 7.493, 21.119], [1.086, 8.574, 13.094], [1.854, 5.476, 16.954], [1.286, 5.9, 18.124], [1.061, 8.688, 18.531], [0.898, 8.357, 15.354], [3.605, 3.264, 14.931], [7.336, 9.132, 14.122], [7.089, 10.155, 14.987], [0.828, 2.64, 14.743], [3.435, 5.846, 13.974], [2.847, 4.598, 16.834], [1.72, 8.641, 14.296], [4.892, 0.036, 13.972], [3.958, 8.406, 15.577], [0.533, 7.143, 15.762], [8.449, 10.45, 18.148], [4.912, 3.69, 18.222], [7.243, 7.761, 16.832]]}, "structure_after_r2SCAN": {"cell_angstrom": [10.5, 10.5, 30.0], "elements": "Si O O Si O O O O O O O O O O Si O O O O Si O Si O Si O O O Si O O Si O Si Si O O O O O Si O O Si Si Si Si Si O O O O O O Si Si O O O Si Si Si Si O O O O O O Si Si O O O O O Hf O O Hf Hf O O O Hf Hf O Hf O Hf O O Hf O O O O O O O O O O Hf Hf O Hf O Hf Hf Hf O O Hf O O O O O O O O Hf O O O O O O Hf O O Hf O Hf Hf O Hf O Hf Hf Hf O O O O Ca O Ca O Ca O O O O B O O O B B O Ca Ca O B Ca B B O O O", "tags": "011000001100101101111111010100100110011011101011111001101100001100000110122221121212221222111222221221211121111121112211121121211222111122212122111111111111111111111111111", "positions_angstrom": [[5.218, 5.362, 8.204], [2.957, 8.601, 11.515], [9.457, 6.6, 10.288], [4.324, 3.213, 6.315], [1.137, 1.319, 6.131], [6.629, 0.207, 6.334], [0.399, 10.289, 8.285], [4.559, 6.758, 7.645], [3.056, 3.941, 10.159], [7.121, 6.646, 11.569], [2.836, 3.386, 5.674], [2.194, 7.564, 6.861], [0.792, 8.365, 10.244], [7.838, 1.337, 8.451], [1.657, 3.46, 9.529], [7.421, 5.437, 14.995], [4.456, 1.588, 6.444], [8.88, 9.453, 9.562], [9.393, 6.68, 16.218], [0.202, 1.412, 11.466], [5.313, 5.138, 9.802], [3.993, 9.026, 10.353], [4.242, 0.092, 10.767], [5.56, 3.079, 13.321], [0.028, 6.51, 5.713], [1.114, 0.062, 11.512], [10.154, 7.907, 7.866], [1.415, 9.01, 11.571], [5.563, 3.87, 5.439], [4.366, 4.037, 7.738], [5.417, 0.844, 9.95], [4.326, 9.26, 6.493], [7.028, 4.199, 6.141], [9.678, 5.242, 9.36], [8.988, 5.367, 12.78], [3.38, 8.829, 8.857], [7.637, 2.713, 6.349], [5.312, 8.147, 10.594], [6.842, 0.372, 10.563], [1.472, 2.885, 6.41], [4.788, 3.834, 12.093], [4.72, 6.585, 12.744], [5.789, 7.456, 12.009], [0.607, 7.782, 6.543], [4.618, 3.819, 10.488], [0.201, 0.11, 6.664], [8.43, 5.794, 11.309], [7.104, 3.595, 13.267], [10.302, 1.791, 12.93], [5.674, 1.503, 13.298], [6.17, 8.769, 13.01], [1.792, 2.91, 8.001], [9.182, 0.542, 6.353], [8.293, 4.478, 13.971], [8.252, 0.443, 9.768], [9.522, 5.233, 7.762], [8.49, 4.484, 10.257], [1.084, 2.365, 10.525], [10.381, 8.952, 9.098], [7.81, 1.194, 6.849], [5.103, 0.162, 6.886], [3.623, 8.076, 7.432], [0.69, 4.747, 9.595], [9.291, 1.23, 10.68], [5.194, 0.178, 8.493], [0.514, 9.245, 5.829], [6.644, 5.122, 7.436], [0.252, 3.848, 5.937], [9.777, 5.136, 6.175], [7.845, 6.87, 15.59], [5.268, 2.441, 9.947], [8.309, 4.967, 5.453], [0.942, 5.638, 15.566], [4.914, 8.044, 22.562], [4.915, 5.325, 22.378], [1.417, 6.58, 23.959], [1.416, 5.326, 22.378], [4.445, 8.78, 15.992], [8.422, 3.066, 19.649], [4.912, 1.324, 23.951], [5.158, 5.612, 19.117], [3.162, 0.031, 24.316], [2.677, 6.473, 20.007], [6.663, 9.162, 22.848], [-0.336, 3.917, 22.865], [1.411, 2.799, 22.569], [2.682, 2.114, 17.7], [6.66, 2.471, 24.385], [8.41, 1.324, 23.954], [8.413, 2.802, 22.572], [6.067, 1.947, 19.91], [4.991, 0.222, 19.734], [8.463, 7.792, 19.403], [6.663, 7.726, 24.381], [1.407, 0.076, 22.364], [8.418, 5.33, 22.384], [8.41, 0.077, 22.365], [1.416, 8.046, 22.561], [1.546, 3.088, 19.041], [-0.339, 2.471, 24.387], [4.912, 0.073, 22.364], [3.197, 1.066, 19.435], [3.163, 3.914, 22.858], [1.42, 8.064, 20.186], [-0.385, 3.748, 20.72], [4.958, 3.704, 19.836], [3.165, 7.728, 24.38], [1.414, 4.768, 20.035], [4.675, 7.242, 20.208], [9.399, 0.953, 17.358], [8.588, 5.142, 18.883], [3.198, 3.932, 20.78], [4.914, 6.578, 23.96], [9.331, 0.81, 15.482], [3.725, 6.495, 15.652], [3.241, 8.945, 20.687], [6.66, 0.03, 24.32], [3.167, 5.283, 24.332], [2.752, 8.376, 14.449], [6.626, 9.704, 20.707], [9.278, 1.158, 19.726], [3.164, 9.162, 22.844], [6.933, 4.208, 20.675], [2.539, 3.156, 13.868], [6.664, 5.283, 24.338], [3.378, 1.695, 15.59], [8.414, 8.049, 22.57], [-0.184, 9.286, 20.766], [8.45, 9.791, 20.018], [4.914, 2.798, 22.566], [-0.328, 5.283, 24.341], [1.41, 1.324, 23.952], [8.521, 2.676, 17.756], [8.024, 6.119, 20.564], [6.14, 9.259, 17.159], [0.03, 6.444, 20.264], [-0.335, 9.164, 22.846], [-0.341, 0.029, 24.321], [8.416, 6.581, 23.966], [9.824, 6.781, 18.341], [6.663, 3.916, 22.863], [0.904, 1.12, 17.366], [3.161, 2.472, 24.381], [-0.332, 7.727, 24.38], [5.188, 8.551, 18.82], [5.187, 5.236, 16.858], [9.259, 3.532, 14.736], [8.194, 1.435, 13.784], [7.931, 7.934, 14.384], [1.064, 1.352, 20.42], [4.723, 3.576, 14.681], [5.337, 0.402, 17.786], [6.45, 7.031, 21.033], [0.871, 8.379, 12.95], [1.266, 4.867, 16.728], [0.896, 5.389, 17.946], [0.711, 8.206, 18.368], [0.509, 7.94, 15.149], [3.46, 2.767, 14.742], [6.923, 8.857, 14.16], [6.662, 9.823, 15.077], [0.64, 2.319, 14.926], [3.254, 5.344, 13.691], [1.917, 3.737, 16.507], [1.43, 8.242, 14.182], [4.475, -0.084, 14.304], [3.663, 7.816, 15.464], [0.161, 6.74, 15.592], [8.05, 9.952, 17.968], [4.342, 3.369, 18.004], [6.857, 7.244, 16.769]]}, "run_times": ["melt and quench of 2 cells with the learned potential PET-MAD, 64 runs (171 atoms): 2,069 to 6,524 s each on 4 vCPUs (AMD EPYC, Intel Xeon).", "r²SCAN relaxation, 128 runs (171 atoms): 123 to 849 s each on 16 vCPUs (AMD EPYC, Intel Xeon).", "HSE06 single point, 4 runs (171 atoms): 473 to 707 s each on 16 vCPUs (AMD EPYC)."]}